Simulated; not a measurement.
{"formula": "V5Si3", "space_group": "I4/mcm", "property": "relaxed structure and ground state", "method": {"name": "PBE0", "program": "dft", "in_general": "The crystal is relaxed with density functional theory in a plane-wave PAW code, using PBE0, a hybrid functional with a quarter of exact exchange, with spin. DFT starts from a learned potential's guess (PET-MAD or PET-OMat) where that lies near the starting structure, and from the starting structure too where the guess goes far. A few collinear magnetic orders are tried wherever a moment survives, and the relaxation keeps the starting symmetry unless such an order lowers it. All this is at 0 K, for perfectly ordered crystals, without zero-point energy, spin–orbit coupling, a Hubbard U or long-range dispersion forces. Here r²SCAN relaxes each crystal first and searches its magnetic orders. PBE0 then relaxes it again on a coarser k-mesh, and its energy is corrected to the usual mesh by the change that r²SCAN shows between the two. In HSE06, where we tested it, that leaves an error of about 2 meV per atom in an insulator, and up to 20 in a metal. Where both functionals give a crystal no moments and a gap of over 0.15 eV, and r²SCAN shows that the coarser mesh displaces its structure, that is corrected in the same way."}, "notes": ["PBE0 began from r²SCAN's result, and ran on a coarser k-mesh. Its energy is corrected to the usual mesh by the change that r²SCAN shows between the two, which in a metal leaves it uncertain by 5 to 20 meV per atom."], "values": {"volume_Å3_per_atom": 12.6, "density_g_per_cm3": 5.58, "formation_energy_eV_per_atom": -0.687, "band_gap_eV": 0.0, "magnetic_order": "none"}, "structure": {"cell": {"a": 9.291, "c": 4.671}, "sites": [["V", "4b", 0, 0.5, 0.25], ["V", "16k", 0.0739, 0.2256, 0], ["Si", "4a", 0, 0, 0.25], ["Si", "8h", 0.1663, 0.6663, 0]], "relaxed_in": "PBE0", "starting_structure": "a measured one from the Crystallography Open Database", "before_relaxation": {"space_group": "I4/mcm", "cell": {"a": 9.429, "c": 4.756}, "sites": [["V", "4b", 0, 0.5, 0.25], ["V", "16k", 0.074, 0.223, 0], ["Si", "4a", 0, 0, 0.25], ["Si", "8h", 0.17, 0.67, 0]]}}, "measured": ["Measured at an unlisted temperature: a = 9.429 Å and c = 4.756 Å (Acta Chemica Scandinavica 9, 1107, 1955; COD 1539602). The relaxed volume is 4.6% smaller. In the measured cell, the relaxed fractional coordinates put every atom within 0.05 Å of its measured place."], "notes_on_the_results": {"notes": ["Relaxed V₅Si₃: space group I4/mcm, 16 atoms in the primitive cell, 12.60 Å³ per atom, 5.58 g/cm³", "Neighbours: V1 has 10 V (2 at 2.34 and 8 at 2.89 Å) and 4 Si at 2.48 Å. V2 has 6 Si at 2.45 to 2.68 Å and 9 V at 2.63 to 3.12 Å. Si1 has 2 Si at 2.34 Å and 8 V at 2.50 Å. Si2 has 10 V (2 at 2.45, 4 at 2.48 and 4 at 2.68 Å).", "Formation energy: −0.687 eV per atom, from bcc V (space group Im-3m, ferromagnetic in the lowest state that our search found in PBE0, unlike the real metal) and Si (space group Fd-3m).", "Magnetism: no moments. No lower state with moments came from a search in r²SCAN, or from a start with high spins in PBE0.", "r²SCAN had relaxed the crystal to 12.83 Å³ per atom.", "Band gap (PBE0): none, so it is a metal."]}, "run_times": {"this_calculation": ["r²SCAN single point, 17 runs: from 7 s (16 atoms, 81 k-points) to 70 s (16 atoms, 160 k-points, spin-polarised, light settings) on 4 vCPUs, summing to 7.9 min.", "r²SCAN single point (16 atoms, 648 k-points): 6 s on 16 vCPUs (AMD EPYC).", "r²SCAN relaxation (16 atoms, 180 k-points, 6 steps): 16 s on 4 vCPUs (AMD EPYC 9R45).", "PBE0 single point, 3 runs (16 atoms, 81 k-points): from 73 s to 20 min (spin-polarised) on 16 vCPUs (AMD EPYC), summing to 24 min.", "PBE0 relaxation (16 atoms, 81 k-points, 4 steps): 2.6 min on 16 vCPUs (AMD EPYC).", "Together these used 7.7 vCPU-hours."]}}